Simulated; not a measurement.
{"formula": "La12GeSi6", "space_group": "Im-3", "property": "optical response and colour of a metal", "method": {"name": "r²SCAN", "program": "dft", "known_error": "In our tests on 21 metals, its reflectance near 633 nm missed the measured one by 4 percentage points in the median, but by 19 to 28 in copper, TiN and AuAl₂, and in an earlier test by 38 in VN."}, "notes": ["The spectrum is that of independent particles, without local fields or spin–orbit coupling. The free electrons' damping isn't calculated, but taken as 0.1 eV. The transitions between bands are smeared by 0.1 eV, and their lifetimes, which would smooth peaks and dips, are left out.", "A reflectance is a flat surface's at normal incidence, and the colour is that of its mirror reflection in daylight. They and ε are means over polarisations. The film is free-standing and has that mean ε, and the sunlight is AM1.5G. The sphere is far smaller than the wavelength, and a value for a range is a mean over photon energy.", "r²SCAN misplaces the f levels of La, so the transitions from or to them are unreliable.", "The lowest plasmon is taken as the first energy at which ε₁ rises through zero with an ε₂ under 2, or under 5 if that zero is sharp. The strongest peak of energy loss can lie far higher. Over 8 eV ε₁ often grazes zero, so the plasmon can be many eV wide, and another zero could have counted. Its energy hasn't been tested against measurement."], "structure": {"cell": {"a": 10.445}, "sites": [["La", "24g", 0, 0.1885, 0.2949], ["Ge", "2a", 0, 0, 0], ["Si", "12e", 0.112, 0, 0.5]], "relaxed_in": "r²SCAN", "starting_structure": "a calculated one from the Alexandria database"}, "values": {"unscreened_plasma_energy_of_free_electrons_eV": 1.11, "lowest_plasmon_eV": 12.58, "interband_onset_eV": null, "reflectance_percent": {"450 nm": 49, "550 nm": 56, "633 nm": 57, "650 nm": 57}, "permittivity_at_633_nm": {"ε1": -1.3, "ε2": 22}, "interband_ε2": {"0.5 eV": 44, "0.75 eV": 42, "1 eV": 34, "1.25 eV": 30, "1.5 eV": 29, "2 eV": 22, "3 eV": 12, "5 eV": 5.3}, "plasmonic_quality_−ε1/ε2_at_633_nm": 0.06, "colour_CIELAB": {"L*": 79, "a*": -2, "b*": 6, "C*": 6}, "sunlight_absorbed_by_an_opaque_piece_percent": 44, "daylight_through_a_10_nm_film_percent": 23, "absorption_of_a_small_sphere_in_water_um2_per_um3": {"400 to 700 nm": 17, "700 to 1350 nm": 4.5}, "mean_interband_ε2_from_800_to_2500_nm": 36}, "ground_state": {"method": "r²SCAN", "program": "dft", "energy_above_hull_meV_per_atom": 88, "magnetic_order": "none"}, "notes_on_the_results": {"notes": ["With the transitions between bands, the lowest plasmon lies at 12.58 eV, where the mean ε₁ rises through zero and ε₂, with the free electrons' part, is 0.34.", "The mean ε₂ of the transitions between bands is already over 1 at 0.3 eV, the lowest energy that is looked at, so no onset is given. A clear window, in which it stays under 1 just above the plasmon, is looked for only where the plasmon lies under 5 eV.", "The absorption of a small sphere of it in water has no strong, clear peak between 0.5 and 5 eV, but rises to 88 μm² per μm³ by 5 eV. The sphere's plasmon needs ε₁ near −3.5 and a small ε₂."]}, "run_times": {"this_property": ["r²SCAN single point with independent-particle optics (19 atoms, 5×5×5 k-mesh, 382 bands, k·p interpolation between the k-points): 4.0 min on 4 vCPUs (Intel Xeon)."]}}